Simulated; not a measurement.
{"formula": "Rb2SnTe3O12", "space_group": "R-3m", "property": "electric field gradients and quadrupole couplings", "method": {"name": "r²SCAN", "program": "dft", "known_error": "In our tests on 74 crystals, 83 quadrupole couplings of various elements lay typically 10% from the measured ones, and within 25% four times in five, though small ones can be far off."}, "notes": ["The gradients are for atoms at rest. Vzz is the tensor's principal value of largest size. A coupling is the size of eQVzz/h, for the isotope's tabulated quadrupole moment Q (Stone, IAEA, INDC(NDS)-0833, 2021). A site's number counts its element's sites in the structure's order.", "Spin–orbit coupling is left out, which can move the gradients at and beside Sn and Te. In our tests it moved some heavy elements' by next to nothing, and Bi's in Bi₂Se₃ by over half.", "The remaining notes are on the crystal's structure and ground state.", "The gap of an oxide of Zn, Cd, In or tetravalent Sn in r²SCAN is often half the real one."], "structure": {"cell": {"a": 7.232, "c": 17.615}, "sites": [["Rb", "6c", 0, 0, 0.3741], ["Sn", "3a", 0, 0, 0], ["Te", "9d", 0.5, 0, 0.5], ["O", "18h", 0.1312, 0.8688, 0.1877], ["O", "18h", 0.1378, 0.8622, 0.9378]], "relaxed_in": "r²SCAN", "starting_structure": "a guess, made by putting other elements into another crystal's structure, and relaxing or resizing it with learned potentials"}, "values": {"sites": {"Rb": {"Vzz_1e21_V_per_m2": 0.044, "asymmetry": 0.0, "Vzz_axis": "along c", "isotope": "87Rb", "quadrupole_coupling_size_MHz": 0.141, "highest_NQR_line_MHz": 0.07}, "Sn": {"Vzz_1e21_V_per_m2": -1.36, "asymmetry": 0.0}, "Te": {"Vzz_1e21_V_per_m2": -17.4, "asymmetry": 0.26}, "O1": {"Vzz_1e21_V_per_m2": 14.5, "asymmetry": 0.56, "isotope": "17O", "quadrupole_coupling_size_MHz": 8.95, "highest_NQR_line_MHz": 2.55}, "O2": {"Vzz_1e21_V_per_m2": 14.1, "asymmetry": 0.45, "isotope": "17O", "quadrupole_coupling_size_MHz": 8.7, "highest_NQR_line_MHz": 2.52}}}, "ground_state": {"method": "r²SCAN", "program": "dft", "energy_above_hull_meV_per_atom": 0, "magnetic_order": "none"}, "run_times": {"this_property": ["r²SCAN single point with electric field gradients (18 atoms, 5×5×5 k-mesh): 7 s on 4 vCPUs (AMD EPYC)."]}}